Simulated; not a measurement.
{"material": "amorphous Al₄₈Si₂₄B₁₉Zr₉ oxide", "family": "silicate glasses and oxynitrides", "design": {"base": "Al", "second": "Si", "second_percent": 24, "third": "B", "third_percent": 19, "fourth": "Zr", "fourth_percent": 9, "nitrogen": 0}, "nominal_atomic_percent": {"Al": 18.01, "B": 7.13, "O": 62.48, "Si": 9.01, "Zr": 3.38}, "method": "One cell of this glass, which learned potentials quenched from the melt and DFT then relaxed. One cell's values scatter about the glass's. Springs kept the hot anions from pairing. So fast a quench leaves more disorder than a real glass has, and the composition may really crystallise or unmix. VASP then calculated the cells in r²SCAN+rVV10 at one k-point, without spin. A cell counts as relaxed if no force is over 0.15 eV/Å. A learned potential proposes how the ions follow a strain or a field, and directions in which it slides are pinned. That can leave one cell's modulus a fifth too high. The moduli are Voigt's averages, an upper bound. Neighbours are counted within 1.32 times the cation's usual distance to its three nearest anions, and their means are over the cations. The mean bond length averages each kind of bond's median. The formation energy is from the elements' crystals and molecules, whose runs had their own cutoff and k-meshes, with no correction. The electrons' responses are plain r²SCAN's. The spectrum is of independent electrons on a finer mesh, with the empty bands raised by HSE06's shift. Tauc's line is fitted where α is 30,000 to 200,000 per cm, and no gap is given where it ends well below the cells' lowest transitions. The index is at 633 nm, from ε∞ in a finite field, with that spectrum's dispersion.", "check_against_measurements": {"summary": "Against measurements on dense films and bulk glasses of oxides and oxynitrides, this method's mean error, and its root-mean-square error in a change, were: density 1% low and 5% (45 cases); Young's modulus 18% low and 21% (29 cases); index 1% high and 3% (34 cases); dielectric constant κ 3% low and 37% (76 cases); Tauc gap 13% low and 23% (31 cases, and 1 with no value). Over amorphous materials of all sorts, they were 1% high and 2% for 50 bond lengths, and 1% high and 13% for 53 coordination numbers. No formation energy or thermal conductivity was compared.", "properties": {"density": {"bar": "met", "least_change_taken_as_resolved": "12%"}, "Young's modulus": {"bar": "missed, with an error in a change of 21% (23% among films), against a bar of 11% and 64% for predicting no change", "least_change_taken_as_resolved": "26%"}, "refractive index": {"bar": "missed, with an error in a change of 4.1% among films, against a bar of 3.5% and 19% for predicting no change", "least_change_taken_as_resolved": "7%"}, "dielectric constant κ": {"bar": "missed, with an error in a change of 37% (45% among films), against a bar of 15% and 90% for predicting no change", "least_change_taken_as_resolved": "57%"}, "Tauc gap": {"bar": "missed, with an error in a change of 23%, against a bar of 9% and 39% for predicting no change", "least_change_taken_as_resolved": "26%"}, "mean bond length": {"bar": "missed, with an error in a change of 2.7% among films, against a bar of 2% and 22% for predicting no change", "least_change_taken_as_resolved": "4%"}, "mean coordination number": {"bar": "missed, with an error in a change of 13% (15% among films), against a bar of 10% and 69% for predicting no change", "least_change_taken_as_resolved": "17%"}}}, "atoms_in_the_cell": {"Al": 18, "B": 8, "O": 63, "Si": 9, "Zr": 3}, "density_g_per_cm3": 2.85, "youngs_modulus_gpa": 97.344, "mean_coordination": 4.184, "mean_bond_length_angstrom": 1.732, "formation_energy_ev_per_atom": -3.013, "bulk_modulus_gpa": 68.241, "shear_modulus_gpa": 38.559, "failures": [], "structure_from_the_learned_potential": {"cubic_cell_side_angstrom": 10.713, "positions_angstrom": {"Al": [[8.744, 1.413, 1.376], [10.158, 6.34, 9.642], [8.769, 0.366, 9.033], [4.98, 6.924, 2.235], [7.207, 8.31, 9.05], [5.186, 7.419, 5.346], [8.649, 7.444, 1.07], [2.676, 8.303, 2.997], [8.03, 7.507, 6.278], [6.695, 4.85, 6.164], [0.692, 0.984, 8.098], [7.199, 5.526, 8.891], [5.816, 1.868, 2.522], [10.617, 9.677, 2.676], [8.779, 5.844, 4.01], [2.455, 5.333, 1.956], [5.402, 9.62, 2.907], [3.777, 10.623, 0.762]], "B": [[10.43, 2.405, 5.858], [0.697, 7.385, 1.143], [8.201, 8.65, 3.459], [2.613, 4.176, 5.866], [6.727, 8.778, 0.87], [0.914, 5.239, 4.446], [7.144, 0.372, 3.861], [1.201, 9.21, 5.164]], "O": [[9.123, 3.147, 0.72], [1.084, 8.42, 2.027], [10.302, 7.564, 0.335], [5.753, 5.35, 2.253], [5.917, 5.153, 10.266], [5.972, 9.814, 1.193], [9.483, 3.173, 6.463], [5.812, 5.399, 7.587], [3.333, 4.191, 1.03], [3.723, 9.498, 2.196], [8.435, 0.581, 10.672], [9.109, 8.76, 2.394], [8.38, 6.011, 10.352], [8.84, 6.04, 2.155], [7.976, 4.012, 8.488], [6.423, 8.424, 6.165], [7.977, 1.384, 7.782], [1.306, 6.223, 1.039], [7.808, 8.666, 10.693], [4.534, 1.466, 1.309], [0.047, 2.761, 4.541], [7.622, 1.256, 2.754], [2.35, 8.736, 4.615], [10.509, 5.889, 4.297], [9.196, 8.735, 6.532], [10.42, 0.636, 1.926], [5.645, 5.543, 4.871], [7.543, 9.852, 8.414], [1.909, 1.813, 2.847], [5.631, 0.473, 3.672], [6.883, 3.17, 6.259], [3.997, 6.964, 6.498], [7.248, 9.612, 3.535], [4.894, 0.403, 7.35], [1.048, 9.089, 6.533], [0.887, 2.704, 0.619], [4.376, 2.251, 9.2], [6.689, 7.591, 1.599], [8.128, 5.778, 5.789], [8.21, 7.583, 4.267], [10.342, 1.999, 9.18], [7.873, 7.001, 8.081], [10.319, 10.235, 8.413], [0.246, 9.771, 4.342], [0.399, 1.441, 6.46], [7.665, 4.421, 3.507], [1.492, 4.455, 3.308], [3.495, 4.368, 6.867], [6.511, 3.002, 1.187], [7.572, 0.587, 5.149], [4.194, 10.393, 9.81], [2.033, 0.264, 0.729], [5.684, 7.602, 9.361], [3.245, 6.597, 2.922], [4.172, 6.988, 0.681], [5.12, 8.03, 3.7], [10.619, 7.491, 8.42], [2.361, 0.842, 8.3], [2.649, 3.015, 5.139], [3.702, 5.894, 9.01], [1.657, 5.142, 5.589], [5.282, 3.14, 3.625], [10.637, 4.666, 9.732]], "Si": [[6.025, 4.519, 3.617], [4.803, 6.477, 10.052], [1.182, 1.361, 1.458], [3.921, 0.752, 8.636], [4.169, 5.714, 7.465], [10.418, 3.192, 10.305], [10.479, 8.808, 7.483], [1.546, 2.878, 3.964], [8.109, 2.925, 7.282]], "Zr": [[4.707, 3.185, 0.146], [7.651, 4.687, 1.179], [6.664, 10.578, 6.743]]}}, "structure_relaxed_by_dft": {"cubic_cell_side_angstrom": 10.706, "positions_angstrom": {"Al": [[8.736, 1.411, 1.376], [10.129, 6.334, 9.621], [8.761, 0.375, 9.029], [4.985, 6.926, 2.241], [7.203, 8.307, 9.033], [5.168, 7.417, 5.347], [8.642, 7.447, 1.077], [2.671, 8.304, 2.992], [8.03, 7.5, 6.268], [6.685, 4.851, 6.167], [0.684, 0.971, 8.088], [7.189, 5.525, 8.89], [5.807, 1.867, 2.526], [10.615, 9.681, 2.661], [8.777, 5.832, 4.009], [2.461, 5.322, 1.965], [5.407, 9.621, 2.921], [3.778, 10.612, 0.761]], "B": [[10.4, 2.388, 5.84], [0.7, 7.374, 1.14], [8.207, 8.648, 3.465], [2.612, 4.159, 5.883], [6.726, 8.789, 0.871], [0.92, 5.232, 4.454], [7.163, 0.386, 3.871], [1.21, 9.222, 5.161]], "O": [[9.122, 3.139, 0.715], [1.081, 8.416, 2.022], [10.292, 7.543, 0.33], [5.767, 5.36, 2.252], [5.909, 5.15, 10.262], [5.975, 9.828, 1.2], [9.45, 3.167, 6.432], [5.806, 5.41, 7.588], [3.351, 4.196, 1.035], [3.728, 9.495, 2.202], [8.412, 0.585, 10.665], [9.112, 8.758, 2.389], [8.37, 5.998, 10.346], [8.831, 6.04, 2.157], [7.961, 4.017, 8.465], [6.42, 8.407, 6.161], [7.958, 1.386, 7.783], [1.312, 6.212, 1.053], [7.801, 8.656, 10.676], [4.529, 1.461, 1.31], [0.044, 2.749, 4.524], [7.62, 1.264, 2.752], [2.364, 8.748, 4.613], [10.507, 5.876, 4.284], [9.191, 8.734, 6.525], [10.412, 0.642, 1.913], [5.636, 5.543, 4.873], [7.533, 9.851, 8.402], [1.914, 1.809, 2.84], [5.637, 0.48, 3.692], [6.848, 3.167, 6.251], [3.981, 6.964, 6.499], [7.255, 9.611, 3.544], [4.89, 0.39, 7.333], [1.051, 9.109, 6.534], [0.895, 2.704, 0.609], [4.378, 2.237, 9.185], [6.694, 7.607, 1.615], [8.12, 5.77, 5.785], [8.228, 7.579, 4.273], [10.328, 1.991, 9.171], [7.877, 6.996, 8.077], [10.301, 10.229, 8.415], [0.252, 9.772, 4.328], [0.363, 1.423, 6.456], [7.662, 4.409, 3.512], [1.514, 4.446, 3.314], [3.502, 4.36, 6.877], [6.508, 3.001, 1.192], [7.614, 0.606, 5.153], [4.189, 10.375, 9.803], [2.031, 0.25, 0.731], [5.687, 7.588, 9.347], [3.246, 6.599, 2.924], [4.186, 7.01, 0.688], [5.132, 8.026, 3.705], [10.618, 7.489, 8.413], [2.355, 0.838, 8.288], [2.638, 2.994, 5.158], [3.692, 5.892, 9.015], [1.652, 5.126, 5.604], [5.264, 3.144, 3.613], [10.628, 4.666, 9.717]], "Si": [[6.019, 4.518, 3.614], [4.799, 6.475, 10.054], [1.183, 1.359, 1.451], [3.917, 0.741, 8.625], [4.158, 5.715, 7.47], [10.415, 3.19, 10.291], [10.475, 8.81, 7.481], [1.55, 2.867, 3.964], [8.086, 2.921, 7.264]], "Zr": [[4.709, 3.174, 0.138], [7.658, 4.68, 1.179], [6.667, 10.576, 6.727]]}}, "run_times": ["melt and quench on the learned potential PET-MAD-S 1.6 (with VASP's single points, to correct its pressure), 6 runs (96 to 104 atoms): 4,521 to 5,646 s each on 4 vCPUs (AMD EPYC, Intel Xeon).", "r²SCAN+rVV10 relaxation in VASP, 6 runs (96 to 104 atoms): 215 to 392 s each on 16 vCPUs (AMD EPYC).", "r²SCAN response to a field in VASP, 4 runs (96 to 104 atoms): 619 to 1,438 s each on 16 vCPUs (AMD EPYC, Intel Xeon).", "r²SCAN+rVV10 force constants in VASP, 4 runs (96 to 104 atoms): 421 to 700 s each on 16 vCPUs (AMD EPYC, Intel Xeon).", "r²SCAN+rVV10 elastic constants in VASP, 6 runs (96 to 104 atoms): 573 to 1,155 s each on 16 vCPUs (AMD EPYC, Intel Xeon).", "HSE06 levels in VASP, 4 runs (96 to 104 atoms): 93 to 212 s each on 16 vCPUs (AMD EPYC, Intel Xeon).", "r²SCAN optical spectrum in VASP, 4 runs (96 to 104 atoms): 472 to 835 s each on 16 vCPUs (AMD EPYC, Intel Xeon)."]}